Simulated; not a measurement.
{"formula": "CsIOF4", "space_group": "Pnma", "property": "relaxed structure and formation energy", "method": {"name": "r²SCAN", "program": "our DFT code", "known_error": "On oxides and halides in our tests, it missed measured formation enthalpies by 0.07 eV per atom and volumes by 1% on average. Its competing phases and elements may have used one too. Put on one zero, their energies agreed within 0.13 meV per atom in nine of ten, but about one magnetic run in fifty ended in another state."}, "notes": ["A learned potential took the relaxation's first steps, and DFT finished it. No distortion of lower symmetry was looked for, except any that an order of spins or orbitals brings, so the crystal may be unstable against one.", "The values with spin–orbit coupling rest on a further run, with no atom moved. All the others leave it out. In our tests on six compounds, our DFT code and VASP differed by 0.01 eV per atom on average in the coupling's effect on the formation energy.", "The hull is built from a list of measured and predicted phases of these elements, in the same method. Most of those were relaxed by a learned potential and then loosely by DFT, which in a few left the potential's cell as it was.", "A label such as F1 counts that element's sites, in the structure's order.", "The formation energy is relative to bcc Cs, solid I₂, O₂ molecules and F₂ molecules.", "Our list of phases has no other structure of this formula, so none was compared.", "The gap of a halide in r²SCAN is typically 25 to 35% too narrow, by our tests.", "With spin–orbit coupling a gap in r²SCAN is usually too narrow, so it needn't be nearer the real one than the gap without."], "values": {"formation_energy_eV_per_atom": -1.903, "energy_above_hull_meV_per_atom": 0, "cohesive_energy_eV_per_atom": 3.09, "band_gap_eV": 5.65, "gap_is_direct": true, "least_direct_gap_eV": 5.65, "density_g_per_cm3": 4.06, "volume_Å3_per_atom": 20.54, "magnetic_order": "none", "formation_energy_with_spin_orbit_eV_per_atom": -1.892, "band_gap_with_spin_orbit_eV": 5.49, "least_direct_gap_with_spin_orbit_eV": 5.49, "dimensions_of_bonding": 3, "is_polar": false, "nearest_neighbours_Å": {"I–O": 1.75, "I–F": 1.98, "Cs–F": 3.15}, "neighbours": {"Cs": "10 F (8 at 3.15 to 3.29 and 2 at 3.84 Å) and 3 O (2 at 3.28 and 1 at 3.43 Å)", "I": "1 O at 1.75 Å and 4 F (2 at 1.98 and 2 at 2.01 Å) [IOF₄ square pyramid]", "O": "1 I at 1.75 Å and 3 Cs (2 at 3.28 and 1 at 3.43 Å)", "F1": "1 I at 2.01 Å and 2 Cs at 3.15 and 3.28 Å", "F2": "1 I at 1.98 Å and 3 Cs (1 at 3.17, 1 at 3.29 and 1 at 3.84 Å)"}, "shortest_distances_of_other_pairs_Å": {"Cs–I": 4.07}, "lowest_mixture_of_other_formulas": [{"formula": "CsIO2F2", "space_group": "Pca2_1", "share_of_atoms": 0.429, "formation_energy_eV_per_atom": -1.556, "structure_is_from": "OQMD"}, {"formula": "Cs2IF7", "space_group": "C2/c", "share_of_atoms": 0.286, "formation_energy_eV_per_atom": -2.253, "structure_is_from": "Alexandria"}, {"formula": "CsI3F16", "space_group": "P-43n", "share_of_atoms": 0.286, "formation_energy_eV_per_atom": -1.858, "structure_is_from": "the Materials Project"}], "energy_above_that_mixture_meV_per_atom": -61}, "measured": ["Measured at an unlisted temperature: a = 6.214 Å, b = 6.024 Å and c = 15.488 Å (Ryan and Asprey, Acta Crystallographica B 28, 979, 1972; COD 2107144). The relaxed volume is 0.8% smaller. In the measured cell, the relaxed fractional coordinates put every atom within 0.05 Å of its measured place.", "Measured: volume 20.71 Å³/atom (diffraction)."], "structure": {"cell": {"a": 6.166, "b": 6.057, "c": 15.399}, "sites": [["Cs", "4c", 0.2147, 0.25, 0.102], ["I", "4c", 0.2278, 0.25, 0.8378], ["O", "4c", 0.4877, 0.25, 0.6012], ["F", "8d", 0.098, 0.0162, 0.7613], ["F", "8d", 0.1529, 0.5207, 0.4159]], "relaxed_in": "r²SCAN", "before_relaxation": {"source": "a measured one from the Crystallography Open Database", "space_group": "Pnma", "cell": {"a": 6.214, "b": 6.024, "c": 15.488}, "sites": [["Cs", "4c", 0.2185, 0.25, 0.1032], ["I", "4c", 0.2284, 0.25, 0.8391], ["O", "4c", 0.492, 0.25, 0.603], ["F", "8d", 0.102, 0.018, 0.764], ["F", "8d", 0.155, 0.523, 0.416]]}}, "notes_on_the_results": {"notes": ["No moments survive from a start with parallel spins.", "The band gap is direct, at the zone-boundary point k = (0, 0.5, 0.5). Here k is in the reciprocal axes of the conventional cell."]}, "run_times": {"relaxation_and_ground_state": ["Our DFT code, r²SCAN single point, 2 runs (28 atoms): 23 s (12 k-points) and 40 s (18 k-points, spin-polarised) on 4 vCPUs (AMD EPYC).", "Our DFT code, r²SCAN single point (28 atoms, 72 k-points): 20 s on 16 vCPUs (AMD EPYC).", "Our DFT code, r²SCAN relaxation (28 atoms, 18 k-points, 7 steps): 41 s on 16 vCPUs (Intel Xeon).", "Our DFT code, r²SCAN single point with band energies, 2 runs (28 atoms, 18 k-points): 11 s (bands at 22 k-points) and 16 s (bands at 49 k-points) on 16 vCPUs (AMD EPYC).", "Our DFT code, r²SCAN single point with band energies (28 atoms, 18 k-points, bands at 7 k-points): 33 s on 4 vCPUs (AMD EPYC).", "Our DFT code, r²SCAN+SOC single point with band energies, 2 runs (28 atoms, 12 k-points): 32 s (with a search for the band edges over many further k-points) and 39 s (bands at 14 k-points) on 16 vCPUs (AMD EPYC).", "Together these used 49 vCPU-minutes."]}}